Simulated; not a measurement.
{"formula": "C11H7NO2", "space_group": "P-1", "property": "orbital make-up of the electronic states", "method": {"name": "r²SCAN+rVV10, with Löwdin's projections of the states", "program": "our DFT code", "known_error": "In our tests on 61 crystals, our DFT code and VASP agreed within 0.05 eV on a centre and 1 point on a share nine times in ten, but another choice of orbitals often changes a share by 10 to 60% of itself, and typically moves a centre by 0.1 eV, or by 0.3 for an early metal's d and 0.7 for a metal's p."}, "notes": ["Our DFT code projects the states on free atoms' orbitals, made orthogonal by Löwdin's method, and our own script averages over energy, so counts and shares are approximate.", "A shell's centre is the mean energy of the middle 80% of its filled states, over all its element's atoms, and its marks are the means around their 10% and 90% points. Its count includes its share of the bonds, so a formally empty shell has one too.", "Energies are from the valence-band top, and states are counted down to −12 eV. A shell may have gaps between its marks, so its centre is a mean and needn't be a level. Weight in a distant band can pull a mark far out, and the centre too.", "The shares of the highest filled and the lowest empty state are means over any states that are degenerate with them. Those within 0.3 eV can differ, since a flatter band nearby can outweigh that state.", "The rest of the states lies in shells that aren't named, such as most elements' outer s, or in no orbital, as between the atoms."], "caution": "Some of these results are doubtful; see the notes after them.", "values": {"filled_shells": {"C 2p": {"electrons_per_atom": 2.7, "centre_eV": -4.74, "lower_mark_eV": -9.0, "upper_mark_eV": -1.0}, "H 1s": {"electrons_per_atom": 0.7, "centre_eV": -5.92, "lower_mark_eV": -9.2, "upper_mark_eV": -3.0}, "O 2p": {"electrons_per_atom": 4.6, "centre_eV": -3.75, "lower_mark_eV": -6.9, "upper_mark_eV": -0.5}, "N 2p": {"electrons_per_atom": 3.2, "centre_eV": -5.5, "lower_mark_eV": -10.0, "upper_mark_eV": -0.3}}, "shares_within_0.3_eV_of_the_valence_band_top_percent": {"C 2p": 60, "N 2p": 20, "O 2p": 17, "H 1s": 1, "the rest": 2}, "shares_within_0.3_eV_of_the_conduction_band_bottom_percent": {"C 2p": 63, "O 2p": 33, "N 2p": 2, "the rest": 3}, "shares_of_the_highest_filled_state_percent": {"C 2p": 73, "N 2p": 15, "O 2p": 10, "the rest": 1}, "shares_of_the_lowest_empty_state_percent": {"C 2p": 59, "O 2p": 37, "N 2p": 1, "the rest": 3}}, "structure": {"cell": {"a": 6.988, "b": 7.905, "c": 8.416, "alpha": 79.38, "beta": 84.93, "gamma": 63.55}, "sites": [["C", "2i", 0.0488, 0.3019, 0.3466], ["C", "2i", 0.1322, 0.6242, 0.6046], ["C", "2i", 0.1313, 0.1995, 0.7806], ["C", "2i", 0.1663, 0.0219, 0.747], ["C", "2i", 0.1726, 0.2239, 0.9326], ["C", "2i", 0.2451, 0.8609, 0.8667], ["C", "2i", 0.2499, 0.0633, 0.0505], ["C", "2i", 0.2687, 0.2098, 0.2898], ["C", "2i", 0.2863, 0.883, 0.0178], ["C", "2i", 0.3632, 0.746, 0.1654], ["C", "2i", 0.3734, 0.865, 0.2902], ["H", "2i", 0.0706, 0.3232, 0.6862], ["H", "2i", 0.1342, 0.0088, 0.6275], ["H", "2i", 0.1452, 0.364, 0.9544], ["H", "2i", 0.2936, 0.5574, 0.5628], ["H", "2i", 0.2757, 0.7208, 0.8432], ["H", "2i", 0.311, 0.3121, 0.207], ["H", "2i", 0.3794, 0.1547, 0.3912], ["O", "2i", 0.4093, 0.5766, 0.1978], ["O", "2i", 0.4295, 0.8055, 0.4299], ["N", "2i", 0.3054, 0.049, 0.2102]], "relaxed_in": "r²SCAN+rVV10", "starting_structure": "a measured one from the Crystallography Open Database"}, "ground_state": {"method": "r²SCAN+rVV10", "program": "our DFT code", "energy_above_hull_meV_per_atom": 343, "magnetic_order": "none"}, "notes_on_the_results": {"notes": ["What a shell has below the lowest energy that is counted, as in the 2s bands of N, O and F, is left out, so its count can be short. That limit may run through a band here, so the marks and centres of N 2p may depend on it.", "The remaining notes are on the crystal's structure and ground state.", "In our tests on crystals of molecules, so narrow a gap in r²SCAN+rVV10 was typically 25 to 40% narrower than HSE06's, which may itself be too narrow."]}, "run_times": {"this_property": ["Our DFT code, r²SCAN+rVV10 single point with density of states (42 atoms, 48 k-points, 504-point k-mesh for the density of states): 2.2 min on 16 vCPUs (Intel Xeon)."]}}